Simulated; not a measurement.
{"material": "amorphous Hf₇₁Ta₂₉ oxide", "family": "amorphous high-κ oxides", "design": {"base": "Hf", "second": "Ta", "second_percent": 29, "third": null, "third_percent": 0, "fourth": null, "fourth_percent": 0, "nitrogen": 0}, "nominal_atomic_percent": {"Hf": 22.58, "O": 68.2, "Ta": 9.22}, "method": "One cell of this glass, which learned potentials quenched from the melt and DFT then relaxed. One cell's values scatter about the glass's. Springs kept the hot anions from pairing. So fast a quench leaves more disorder than a real glass has, and the composition may really crystallise or unmix. VASP then calculated the cells in r²SCAN+rVV10 at one k-point, without spin. A cell counts as relaxed if no force is over 0.15 eV/Å. A learned potential proposes how the ions follow a strain or a field, and directions in which it slides are pinned. That can leave one cell's modulus a fifth too high. The moduli are Voigt's averages, an upper bound. Neighbours are counted within 1.32 times the cation's usual distance to its three nearest anions, and their means are over the cations. The mean bond length averages each kind of bond's median. The formation energy is from the elements' crystals and molecules, whose runs had their own cutoff and k-meshes, with no correction. The electrons' responses are plain r²SCAN's. The spectrum is of independent electrons on a finer mesh, with the empty bands raised by HSE06's shift. Tauc's line is fitted where α is 30,000 to 200,000 per cm, and no gap is given where it ends well below the cells' lowest transitions. The index is at 633 nm, from ε∞ in a finite field, with that spectrum's dispersion.", "check_against_measurements": {"summary": "Against measurements on dense films and bulk glasses of oxides and oxynitrides, this method's mean error, and its root-mean-square error in a change, were: density 1% low and 5% (45 cases); Young's modulus 18% low and 21% (29 cases); index 1% high and 3% (34 cases); dielectric constant κ 3% low and 37% (76 cases); Tauc gap 13% low and 23% (31 cases, and 1 with no value). Over amorphous materials of all sorts, they were 1% high and 2% for 50 bond lengths, and 1% high and 13% for 53 coordination numbers. No formation energy or thermal conductivity was compared.", "properties": {"density": {"bar": "met", "least_change_taken_as_resolved": "12%"}, "Young's modulus": {"bar": "missed, with an error in a change of 21% (23% among films), against a bar of 11% and 64% for predicting no change", "least_change_taken_as_resolved": "26%"}, "refractive index": {"bar": "missed, with an error in a change of 4.1% among films, against a bar of 3.5% and 19% for predicting no change", "least_change_taken_as_resolved": "7%"}, "dielectric constant κ": {"bar": "missed, with an error in a change of 37% (45% among films), against a bar of 15% and 90% for predicting no change", "least_change_taken_as_resolved": "57%"}, "Tauc gap": {"bar": "missed, with an error in a change of 23%, against a bar of 9% and 39% for predicting no change", "least_change_taken_as_resolved": "26%"}, "mean bond length": {"bar": "missed, with an error in a change of 2.7% among films, against a bar of 2% and 22% for predicting no change", "least_change_taken_as_resolved": "4%"}, "mean coordination number": {"bar": "missed, with an error in a change of 13% (15% among films), against a bar of 10% and 69% for predicting no change", "least_change_taken_as_resolved": "17%"}}}, "atoms_in_the_cell": {"Hf": 22, "O": 69, "Ta": 10}, "density_g_per_cm3": 9.042, "youngs_modulus_gpa": 146.4, "mean_coordination": 6.188, "mean_bond_length_angstrom": 2.067, "formation_energy_ev_per_atom": -3.503, "static_dielectric_constant": 18.854, "refractive_index": 2.118, "tauc_gap_ev": 5.019, "bulk_modulus_gpa": 139.625, "shear_modulus_gpa": 55.235, "electronic_dielectric_constant": 4.338, "hse06_gap_between_levels_at_gamma_ev": 4.895, "failures": [], "structure_from_the_learned_potential": {"cubic_cell_side_angstrom": 10.809, "positions_angstrom": {"Hf": [[0.657, 4.494, 7.135], [5.595, 7.884, 5.097], [3.073, 3.874, 9.408], [5.076, 4.836, 3.647], [1.606, 7.817, 6.956], [4.43, 5.327, 6.819], [10.417, 3.446, 4.09], [10.598, 10.42, 10.104], [7.766, 8.506, 10.481], [7.339, 1.45, 4.044], [6.022, 2.681, 9.396], [8.495, 8.416, 3.287], [9.249, 1.596, 7.137], [4.911, 6.388, 0.706], [7.255, 0.69, 0.913], [8.275, 5.601, 5.37], [6.285, 0.169, 7.312], [2.087, 5.129, 1.816], [5.026, 9.676, 2.296], [2.102, 9.027, 1.328], [0.653, 7.056, 4.003], [3.822, 0.621, 9.971]], "O": [[3.189, 3.706, 3.157], [7.709, 8.332, 5.497], [0.831, 8.463, 10.593], [1.048, 6.187, 5.875], [0.571, 6.534, 8.363], [4.291, 9.569, 9.18], [6.929, 2.706, 0.458], [6.147, 0.503, 2.635], [4.238, 2.628, 10.502], [8.681, 4.376, 3.522], [6.295, 5.206, 1.731], [5.908, 0.72, 10.285], [6.856, 4.598, 9.681], [4.224, 6.321, 5.022], [4.93, 1.286, 8.162], [2.648, 4.614, 7.391], [10.506, 0.196, 8.07], [5.873, 6.784, 7.068], [3.928, 5.879, 2.395], [9.004, 2.008, 5.175], [10.532, 8.772, 3.364], [3.472, 7.197, 7.785], [0.454, 5.728, 0.335], [4.522, 3.719, 5.439], [2.21, 9.84, 6.956], [2.745, 1.223, 6.189], [8.644, 10.437, 10.74], [3.356, 5.445, 10.736], [6.579, 5.992, 4.424], [1.794, 10.654, 9.476], [5.931, 7.339, 9.972], [10.509, 8.596, 6.627], [7.059, 9.067, 8.42], [6.192, 0.889, 5.524], [3.397, 1.019, 3.893], [9.551, 4.062, 8.671], [0.647, 5.044, 3.236], [7.324, 4.491, 6.866], [5.224, 9.264, 6.668], [4.826, 4.108, 8.41], [0.137, 1.851, 3.029], [3.542, 10.558, 1.0], [1.394, 3.397, 5.208], [4.032, 8.131, 1.218], [1.682, 7.207, 2.229], [6.368, 3.193, 3.429], [0.712, 0.078, 4.961], [4.248, 9.32, 4.228], [8.339, 1.985, 2.264], [1.924, 9.962, 3.086], [0.374, 2.358, 7.237], [9.242, 4.145, 0.816], [8.665, 6.669, 7.222], [8.655, 7.923, 1.37], [1.977, 8.321, 5.029], [8.784, 10.516, 3.389], [1.5, 3.416, 0.797], [6.379, 8.383, 3.251], [10.388, 1.722, 10.297], [9.562, 8.725, 9.165], [8.384, 10.58, 6.762], [0.401, 10.466, 1.265], [8.706, 6.539, 9.885], [7.549, 1.808, 8.184], [9.874, 4.406, 5.855], [6.466, 9.48, 0.864], [2.558, 1.97, 8.789], [1.057, 4.088, 9.158], [9.424, 6.811, 4.213]], "Ta": [[10.595, 6.989, 9.98], [7.697, 3.811, 1.879], [10.732, 3.494, 10.592], [5.118, 8.167, 8.341], [3.07, 2.654, 4.759], [8.075, 5.177, 8.464], [10.792, 10.773, 3.173], [2.601, 10.288, 4.949], [1.546, 0.796, 7.72], [8.758, 8.697, 7.113]]}}, "structure_relaxed_by_dft": {"cubic_cell_side_angstrom": 10.79, "positions_angstrom": {"Hf": [[0.685, 4.481, 7.096], [5.591, 7.872, 5.089], [3.043, 3.877, 9.415], [5.063, 4.832, 3.638], [1.608, 7.787, 6.931], [4.469, 5.284, 6.815], [10.407, 3.419, 4.091], [10.579, 10.401, 10.083], [7.746, 8.505, 10.456], [7.323, 1.449, 4.047], [6.012, 2.691, 9.382], [8.469, 8.387, 3.277], [9.235, 1.61, 7.135], [4.906, 6.389, 0.713], [7.254, 0.69, 0.926], [8.259, 5.551, 5.355], [6.281, 0.173, 7.334], [2.084, 5.123, 1.795], [5.014, 9.67, 2.302], [2.095, 9.01, 1.319], [0.636, 7.028, 3.984], [3.817, 0.639, 9.98]], "O": [[3.175, 3.697, 3.143], [7.691, 8.352, 5.462], [0.842, 8.447, 10.558], [1.04, 6.163, 5.842], [0.566, 6.524, 8.338], [4.302, 9.588, 9.161], [6.936, 2.707, 0.452], [6.135, 0.51, 2.645], [4.232, 2.639, 10.5], [8.668, 4.348, 3.54], [6.29, 5.213, 1.74], [5.895, 0.726, 10.276], [6.809, 4.637, 9.691], [4.224, 6.297, 5.024], [4.923, 1.313, 8.154], [2.664, 4.618, 7.371], [10.49, 0.197, 8.064], [5.876, 6.782, 7.059], [3.914, 5.873, 2.389], [9.0, 1.99, 5.163], [10.502, 8.749, 3.369], [3.469, 7.176, 7.781], [0.452, 5.706, 0.326], [4.541, 3.696, 5.423], [2.208, 9.805, 6.946], [2.745, 1.218, 6.169], [8.623, 10.425, 10.695], [3.347, 5.475, 10.708], [6.568, 5.98, 4.417], [1.793, 10.636, 9.475], [5.913, 7.348, 9.962], [10.495, 8.567, 6.601], [7.063, 9.04, 8.401], [6.192, 0.881, 5.536], [3.394, 1.005, 3.869], [9.484, 4.021, 8.701], [0.643, 5.021, 3.219], [7.255, 4.477, 6.865], [5.218, 9.254, 6.664], [4.808, 4.101, 8.424], [0.154, 1.845, 3.01], [3.534, 10.545, 1.013], [1.395, 3.392, 5.197], [4.023, 8.126, 1.222], [1.669, 7.194, 2.213], [6.36, 3.191, 3.419], [0.705, 0.074, 4.958], [4.244, 9.295, 4.23], [8.328, 1.973, 2.267], [1.911, 9.946, 3.076], [0.38, 2.349, 7.22], [9.247, 4.133, 0.846], [8.633, 6.655, 7.19], [8.675, 7.913, 1.346], [1.966, 8.299, 5.008], [8.75, 10.488, 3.367], [1.559, 3.426, 0.714], [6.357, 8.34, 3.228], [10.381, 1.715, 10.286], [9.556, 8.708, 9.135], [8.377, 10.575, 6.769], [0.382, 10.426, 1.265], [8.676, 6.538, 9.853], [7.536, 1.814, 8.186], [9.84, 4.361, 5.876], [6.47, 9.47, 0.884], [2.554, 1.977, 8.77], [1.035, 4.093, 9.102], [9.391, 6.784, 4.206]], "Ta": [[10.569, 6.985, 9.959], [7.677, 3.806, 1.877], [10.706, 3.498, 10.552], [5.092, 8.154, 8.327], [3.079, 2.642, 4.74], [8.036, 5.178, 8.46], [10.76, 10.743, 3.164], [2.593, 10.262, 4.939], [1.547, 0.787, 7.707], [8.739, 8.68, 7.093]]}}, "run_times": ["melt and quench on the learned potential PET-MAD-S 1.6 (with VASP's single points, to correct its pressure), 5 runs (97 to 104 atoms): 4,919 to 8,548 s each on 4 vCPUs (AMD EPYC).", "r²SCAN+rVV10 relaxation in VASP, 6 runs (97 to 104 atoms): 512 to 901 s each on 16 vCPUs (AMD EPYC).", "r²SCAN response to a field in VASP, 4 runs (97 to 104 atoms): 1,697 to 2,382 s each on 16 vCPUs (AMD EPYC).", "r²SCAN+rVV10 force constants in VASP, 4 runs (97 to 104 atoms): 604 to 1,343 s each on 16 vCPUs (AMD EPYC).", "r²SCAN+rVV10 elastic constants in VASP, 6 runs (97 to 104 atoms): 888 to 1,805 s each on 16 vCPUs (AMD EPYC, Intel Xeon).", "HSE06 levels in VASP, 4 runs (97 to 104 atoms): 205 to 303 s each on 16 vCPUs (AMD EPYC, Intel Xeon).", "r²SCAN optical spectrum in VASP, 4 runs (97 to 104 atoms): 766 to 1,106 s each on 16 vCPUs (AMD EPYC).", "melt and quench on the learned potential PET-MAD-S 1.6 (104 atoms): 4,305 s on 4 vCPUs (Intel Xeon)."]}